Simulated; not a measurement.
{"formula": "CaPtSi", "space_group": "P2_13", "property": "relaxed structure and formation energy", "method": {"name": "r²SCAN", "program": "our DFT code", "known_error": "On alloys and other crystals with few anions or none in our tests, it missed measured formation enthalpies by 0.05 eV per atom and volumes by 1.5% on average."}, "notes": ["A learned potential took the relaxation's first steps, and DFT finished it. No distortion of lower symmetry was looked for, except any that an order of spins or orbitals brings, so the crystal may be unstable against one.", "The values with spin–orbit coupling rest on a further run, with no atom moved. All the others leave it out. In our tests on six compounds, our DFT code and VASP differed by 0.01 eV per atom on average in the coupling's effect on the formation energy.", "The hull is built from a list of measured and predicted phases of these elements, in the same method. Most of those were relaxed by a learned potential and then loosely by DFT, which in a few left the potential's cell as it was.", "In our tests the cohesive energies of 22 transition metals missed by 0.4 eV per atom on average, and a compound carries its elements' errors in proportion.", "The states at the Fermi level are averaged over about 0.1 eV.", "The formation energy is relative to fcc Ca, fcc Pt and diamond Si."], "structure": {"cell": {"a": 6.344}, "sites": [["Ca", "4a", 0.1239, 0.1239, 0.1239], ["Pt", "4a", 0.8295, 0.8295, 0.8295], ["Si", "4a", 0.4172, 0.4172, 0.4172]], "relaxed_in": "r²SCAN", "before_relaxation": {"source": "a calculated one from the Materials Project", "space_group": "P2_13", "cell": {"a": 6.352}, "sites": [["Ca", "4a", 0.1226, 0.1226, 0.1226], ["Pt", "4a", 0.8303, 0.8303, 0.8303], ["Si", "4a", 0.4166, 0.4166, 0.4166]]}}, "values": {"formation_energy_eV_per_atom": -1.071, "energy_above_hull_meV_per_atom": 0, "cohesive_energy_eV_per_atom": 5.22, "band_gap_eV": 0.0, "states_at_fermi_level_per_eV_per_atom": 0.18, "unenhanced_sommerfeld_coefficient_mJ_per_K2_per_mol_of_atoms": 0.42, "density_g_per_cm3": 6.85, "volume_Å3_per_atom": 21.28, "magnetic_order": "none", "formation_energy_with_spin_orbit_eV_per_atom": -1.055, "band_gap_with_spin_orbit_eV": 0.0, "states_at_fermi_level_with_spin_orbit_per_eV_per_atom": 0.17, "dimensions_of_bonding": 3, "is_polar": false, "nearest_neighbours_Å": {"Pt–Si": 2.31, "Ca–Pt": 3.17}, "neighbours": {"Ca": "4 Pt (3 at 3.17 and 1 at 3.23 Å), 4 Si (3 at 3.20 and 1 at 3.22 Å) and 6 Ca at 3.89 Å [3 more Si at 3.68 Å]", "Pt": "3 Si at 2.31 Å and 4 Ca (3 at 3.17 and 1 at 3.23 Å)", "Si": "3 Pt at 2.31 Å and 4 Ca (3 at 3.20 and 1 at 3.22 Å) [3 more Ca at 3.68 Å]"}, "shortest_distances_of_other_pairs_Å": {"Si–Si": 3.96, "Pt–Pt": 3.97}, "lowest_mixture_of_other_formulas": [{"formula": "Ca4Pt4Si3", "space_group": "C2/c", "share_of_atoms": 0.564, "formation_energy_eV_per_atom": -1.095, "structure_is_by_analogy": true}, {"formula": "Ca3Pt4Si4", "space_group": "Immm", "share_of_atoms": 0.282, "formation_energy_eV_per_atom": -1.027, "structure_is_from": "Alexandria"}, {"formula": "Ca2PtSi3", "space_group": "P6/mmm", "share_of_atoms": 0.154, "formation_energy_eV_per_atom": -0.848, "structure_is_by_analogy": true}], "energy_above_that_mixture_meV_per_atom": -34}, "notes_on_the_results": {"notes": ["Only estimates put some other structures of this formula higher, so one may still be lower. They rest partly on a stored DFT result in our DFT code's r²SCAN+rVV10, shifted by a fit to the scale of our DFT code's r²SCAN, and partly on a structure that a learned potential relaxed, and DFT didn't. The nearest are in space groups P2_1/c and Pnma, and are estimated to lie about 25 and 65 meV per atom higher.", "The relaxed crystal is itself among the listed phases, one from the Materials Project, and the Materials Project or the COD lists a sample in its space group.", "No lower state came from starting with parallel spins.", "Its electrons could fill whole bands, but these overlap the next by at least 1.19 eV."]}, "run_times": {"relaxation_and_ground_state": ["Our DFT code, r²SCAN single point, 5 runs (12 atoms): from 4 s (128 k-points, light settings) to 67 s (128 k-points, spin-polarised, light settings) on 4 vCPUs, summing to 2.1 min.", "Our DFT code, r²SCAN relaxation (12 atoms, 250 k-points, 5 steps): 5 s on one H100 GPU.", "Our DFT code, r²SCAN single point with band energies (12 atoms, 250 k-points, bands at 60 k-points): 92 s on 4 vCPUs (AMD EPYC 7R43).", "Our DFT code, r²SCAN single point with density of states (12 atoms, 5×5×5 k-mesh, 10×10×10 k-mesh for the density of states): 3 s on one H100 GPU.", "Our DFT code, r²SCAN+SOC single point with density of states (12 atoms, 5×5×5 k-mesh, 10×10×10 k-mesh for the density of states): 6 s on one H100 GPU.", "Together these used 14 vCPU-minutes and 14 s of an H100."]}}